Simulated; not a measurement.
{"formula": "CdIn2Te4", "space_group": "I-4", "property": "the gap's shift by zero-point motion and by warming, and its slope", "method": {"name": "the gap with temperature, starting from the crystal as relaxed in r²SCAN+rVV10", "program": "VASP 6.6.1; our DFT code; the learned potential PET-OMAD; the learned potential PET-MAD", "settings": {"functional": "r2SCAN"}, "run_in": "r²SCAN", "by_quantity": ["band gap: r²SCAN+rVV10's gap plus its shift to 300 K, by r²SCAN's harmonic phonons, and in part a learned potential's expansion of a structure that it relaxed and DFT didn't", "slope of the gap with temperature, zero-point shift of the gap: r²SCAN's harmonic phonons, and in part a learned potential's expansion of a structure that it relaxed and DFT didn't"], "in_general": "Second-order perturbation theory (Allen, Heine and Cardona, non-adiabatic) shifts the ground state's band edges by PBEsol's or r²SCAN's harmonic phonons, corrected for long polar waves. Thermal expansion comes from a learned potential, which relaxes the crystal itself, and its effect from the ground state's method. Anharmonicity, spin–orbit coupling and excitons are omitted. PBE's zero-point shifts mostly lie within 25% of measured ones (Miglio and others, 2020), and slopes are usually too gentle. A run that names no functional takes r²SCAN where the tool allows that for the crystal, and otherwise PBEsol. In our tests on 15 crystals, r²SCAN's zero-point shifts were 40% over measured ones at the median. PBEsol's shifts are ABINIT's or Quantum ESPRESSO 7.5's, with our own pseudopotentials. r²SCAN's are VASP's, from displaced supercells. Our scripts join the sums and work out α, the expansion, supercells' force constants and, outside ABINIT, the longest waves."}, "structure": {"cell": {"a": 6.292, "c": 12.475}, "sites": [["Cd", "2a", 0, 0, 0], ["In", "2b", 0, 0, 0.5], ["In", "2c", 0, 0.5, 0.25], ["Te", "8g", 0.2236, 0.2721, 0.6376]], "relaxed_in": "r²SCAN+rVV10", "starting_structure": "a measured one from the Crystallography Open Database"}, "values": {"zero-point_shift_of_the_gap_with_r²SCAN's_phonons_in_meV": -47, "shift_of_the_gap_at_300_K_from_the_static_crystal's_with_r²SCAN's_phonons_in_meV": -195, "change_of_the_gap_with_temperature_near_300_K_with_r²SCAN's_phonons_in_meV/K": -0.599, "change_of_the_gap_with_temperature_near_300_K_at_a_fixed_lattice_with_r²SCAN's_phonons_in_meV/K": -0.488, "zero-point_shift_of_the_gap_at_a_fixed_lattice_with_r²SCAN's_phonons_in_meV": -41, "shift_of_the_gap_at_300_K_at_a_fixed_lattice_with_r²SCAN's_phonons_in_meV": -163, "band_gap_at_300_K_with_r²SCAN's_phonons_in_eV": 1.14, "Fröhlich_coupling_α_of_the_more_strongly_coupled_carrier_with_r²SCAN's_phonons": 0.6}, "notes_on_the_results": {"notes": ["The gap with temperature, by the non-adiabatic theory of Allen, Heine and Cardona in VASP, with r²SCAN's electrons and harmonic phonons in the ground state's own cell. Between the ground state's band edges this calculation has a gap of 1.35 eV.", "At a fixed lattice, zero-point motion moves the valence edge (at Γ) by +20 meV and the conduction edge (at Γ) by −21, and so the gap by −41. At 300 K these are +68, −95 and −163 meV.", "For comparison, the long-range field of polar phonons alone would bind a hole by 11 meV (α = 0.56, with ⟨√m⟩² = 0.45 electron masses), and an electron by 6 meV (α = 0.3, with ⟨√m⟩² = 0.13 electron masses). That is Fröhlich's αħω, with ε∞ = 8.5, ε₀ = 11.4 and a mean polar phonon of 19 meV. The Born charges and ε∞ are by perturbation theory in our DFT code, with r²SCAN.", "The phonons' mean energy is 13 meV. The atoms' root mean square displacements along one axis at 0 and 300 K are, in pm: Cd 4.7 and 14.2; In 4.4 and 13.0; Te 4.3 and 12.6.", "The thermal expansion is by the quasi-harmonic approximation to first order, in the learned potential PET-OMAD, on a structure that the potential relaxed and DFT didn't. Put on the ground state's own cell, it changes the volume by +0.33% at 0 K and +1.47% at 300 K, by which temperature it has changed a by +0.12% and c by +1.23%. In r²SCAN+rVV10 that moves the gap by −6 and −32 meV, with a slope of −0.112 meV/K near 300 K. A second learned potential, PET-MAD, gives its own expansion, likewise of a structure that it relaxed, by which the gap in r²SCAN+rVV10 moves by −3 and −10 meV, with a slope of −0.035 meV/K. Such potentials' expansions are typically 10 to 20% off measurement, and they often err on which axis expands more.", "In all, the gap lies −47 meV from the static crystal's at 0 K, and −195 meV at 300 K. Near 300 K it changes by −0.599 meV/K: −0.488 by vibrations and −0.112 by expansion. With r²SCAN+rVV10's static gap of 1.34 eV, that leaves 1.14 eV at 300 K.", "The phonons were calculated in one supercell, of 56 atoms and with one wave vector for its electrons, and interpolated to a mesh of 16×16×16, with a correction for longer polar waves. Halving that mesh moves the shifts at 0 and 300 K by 8 and 1 meV, and the slope by 0.04 meV/K. The interpolation has the atoms' dipoles but not their quadrupoles, which overstates the piezoelectric coupling to sound, and can steepen the gap's fall by a few hundredths of a meV/K. Spin–orbit coupling is left out, which with Te can change an edge and its shift."], "on_the_method": {"caveats": ["A second learned potential, PET-MAD, gives its own expansion, likewise of a structure that it relaxed, by which the gap in r²SCAN+rVV10 moves by −3 and −10 meV, with a slope of −0.035 meV/K. Such potentials' expansions are typically 10 to 20% off measurement, and they often err on which axis expands more."]}}, "run_times": {"this_calculation": ["Our DFT code, r²SCAN single point (7 atoms, 5×5×5 k-mesh): 9 s on 4 vCPUs (Intel Xeon).", "Our DFT code, r²SCAN DFPT permittivity and Born charges with their ground state (7 atoms, 5×5×5 k-mesh, 9×9×9 k-mesh for the density and further k-points of its own for the field's response): 2.1 min on 16 vCPUs (Intel Xeon).", "The learned potential PET-OMAD, relaxation, and quasi-harmonic phonons in supercells (7-atom unit cell): 75 s on 4 vCPUs (AMD EPYC).", "Our DFT code, r²SCAN+rVV10 single point, 7 runs (7 atoms, 144 k-points): 13 to 15 s each on 4 vCPUs (Intel Xeon), summing to 99 s.", "Our DFT code, r²SCAN+rVV10 single point with band energies, 8 runs (7 atoms, 36 k-points): from 5 s (bands at 10 k-points) to 24 s (bands at 37 k-points) on 4 vCPUs, summing to 2.4 min.", "The learned potential PET-MAD, relaxation, and quasi-harmonic phonons in supercells (7-atom unit cell): 93 s on 4 vCPUs (AMD EPYC)."]}}